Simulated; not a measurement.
{"material": "amorphous La₀.₉Hf₀.₁O₁.₁₃N₀.₂₈ on 4H-SiC", "family": "amorphous insulators on GaN and silicon carbide", "design": {"channel": "4H-SiC", "host": "La", "guest": "Hf", "share": 0.1, "nitrogen": 0.2}, "what": "one cell of amorphous La₀.₉Hf₀.₁O₁.₁₃N₀.₂₈", "formula": "Hf4La35N11O44", "method": "Quenched from the melt with the learned potential PET-MAD, which also gave the vibrations, and relaxed with its cell in r²SCAN (our DFT code). The gap with vibrations is from one snapshot, so its difference from the gap at rest is noisy. A gap is at Γ. It passes over one filled level for every 20 anions, and up to as many empty ones that are spread over fewer than ten atoms. The optical permittivity is from r²SCAN in VASP.", "check_against_measurements": {"summary": "Barriers for holes were compared with 18 photoemission values from three groups, mostly of simple oxides on GaN. A change of insulator within one group's values was 0.63 eV off, against 1.03 eV for predicting no change, but among the metal oxides alone it was hardly better than predicting no change. Barriers for electrons failed the same check (1.6 eV off, no better than no change), and oxynitrides, the interface's own dipole and the other properties are unchecked.", "properties": {"barrier for holes": {"bar": "missed, with an error in a change of 0.63 eV, where 0.5 was allowed and predicting no change gives 1.03", "least_change_taken_as_resolved": "0.65 eV"}}, "failed": {"barrier for electrons": "an error in a change of 1.63 eV, against a bar of 0.50 and 1.60 for predicting no change"}}, "known_limit": "Against 12 measured cases on GaN and SiC, ten of this method's conduction edges were within about 0.8 eV, as often high as low. MgO's was about 3 eV too low, and that of an oxide of Al and Ti 1.5 eV too high. So a change in the barrier for electrons between insulators was no better than predicting none.", "caveats": ["By our own rule, a cell is partly crystallised if its cations' strongest Bragg peak is over half a perfect crystal's. Glassy ones have 0.15 to 0.4 of it, and some lie between.", "The hybrid's gaps of these glasses can miss those of real films by about 2 eV either way. Silica's is 9.9 eV against a measured 8.9 (Afanas'ev and Stesmans, 2000), and MgO's barriers on GaN are 2.3 eV for holes and 0.1 for electrons, against a measured 1.2 and 2.8 (Supardan and colleagues, 2019)."], "quench_ps": 13.8, "partly_crystallised": false, "density_g_cm3": 6.176, "optical_permittivity_zz": 4.674, "gap_ev": {"r2scan": 2.414, "hse06": 3.178, "dielectric_dependent_pbe0": 3.641, "dielectric_dependent_pbe0_with_vibrations": 3.433}, "cations": {"Hf": {"anions_around": 5.0, "median_bond_angstrom": 2.065}, "La": {"anions_around": 5.743, "median_bond_angstrom": 2.45}}, "largest_force_left_ev_angstrom": 0.042, "structure_from_learned_potential": {"lattice_angstrom": [[12.019, 0.0, 0.0], [0.0, 12.019, 0.0], [0.0, 0.0, 12.019]], "sites_fractional": [["O", 0.1735, 0.2047, 0.8188], ["La", 0.7264, 0.2461, 0.227], ["La", 0.5915, 0.6562, 0.2699], ["La", 0.6742, 0.5355, 0.0035], ["O", 0.3695, 0.8686, 0.8453], ["La", 0.6862, 0.7231, 0.5285], ["La", 0.0178, 0.4169, 0.5192], ["La", 0.2624, 0.2144, 0.6267], ["O", 0.8196, 0.8808, 0.8318], ["O", 0.8642, 0.5504, 0.9474], ["O", 0.5261, 0.2763, 0.1841], ["N", 0.9918, 0.2524, 0.2025], ["La", 0.0053, 0.1284, 0.3741], ["La", 0.3995, 0.8645, 0.3059], ["La", 0.4671, 0.7797, 0.9977], ["O", 0.507, 0.5871, 0.0946], ["O", 0.5402, 0.8251, 0.1724], ["O", 0.7721, 0.4239, 0.1416], ["N", 0.7336, 0.5806, 0.391], ["La", 0.4834, 0.0224, 0.797], ["La", 0.1805, 0.4044, 0.8538], ["O", 0.5592, 0.0189, 0.3176], ["O", 0.2363, 0.7692, 0.3959], ["La", 0.1928, 0.9251, 0.5097], ["O", 0.2563, 0.587, 0.8637], ["O", 0.2308, 0.5399, 0.2301], ["O", 0.4035, 0.1086, 0.9542], ["La", 0.6591, 0.419, 0.4627], ["O", 0.3717, 0.6104, 0.6425], ["O", 0.6401, 0.2309, 0.4068], ["Hf", 0.1576, 0.8861, 0.1286], ["O", 0.0756, 0.2303, 0.5432], ["O", 0.8414, 0.3348, 0.8188], ["O", 0.5229, 0.6891, 0.8093], ["O", 0.0442, 0.0115, 0.72], ["La", 0.9704, 0.0823, 0.0991], ["La", 0.3766, 0.4691, 0.507], ["O", 0.3742, 0.2741, 0.4842], ["O", 0.8224, 0.3979, 0.5854], ["O", 0.3112, 0.0226, 0.3862], ["O", 0.686, 0.7176, 0.9605], ["La", 0.1781, 0.6231, 0.6763], ["La", 0.4158, 0.7867, 0.6719], ["N", 0.7745, 0.6987, 0.6969], ["O", 0.4981, 0.4867, 0.3473], ["La", 0.7656, 0.0547, 0.8927], ["La", 0.9781, 0.1961, 0.7373], ["La", 0.4009, 0.4343, 0.1709], ["N", 0.0466, 0.4753, 0.7108], ["O", 0.0704, 0.9749, 0.2487], ["La", 0.2535, 0.1997, 0.0159], ["Hf", 0.1139, 0.3732, 0.2054], ["La", 0.8725, 0.5738, 0.2609], ["O", 0.6114, 0.164, 0.8196], ["La", 0.4453, 0.5003, 0.7968], ["O", 0.0109, 0.9607, 0.4809], ["La", 0.1953, 0.627, 0.0523], ["La", 0.6771, 0.9525, 0.1599], ["O", 0.5924, 0.8746, 0.6793], ["N", 0.096, 0.4246, 0.0456], ["La", 0.6859, 0.3055, 0.7161], ["O", 0.5156, 0.7563, 0.4252], ["La", 0.1955, 0.963, 0.819], ["La", 0.9146, 0.8568, 0.3243], ["La", 0.875, 0.7645, 0.0107], ["Hf", 0.1545, 0.6232, 0.3613], ["La", 0.5363, 0.2507, 0.9847], ["La", 0.9113, 0.3617, 0.0064], ["N", 0.061, 0.7594, 0.0849], ["N", 0.7927, 0.7473, 0.1998], ["N", 0.3661, 0.3579, 0.9784], ["O", 0.6029, 0.9275, 0.9217], ["La", 0.8968, 0.9121, 0.6499], ["O", 0.937, 0.1635, 0.9303], ["N", 0.3007, 0.801, 0.1236], ["La", 0.8644, 0.5262, 0.7501], ["N", 0.1829, 0.5354, 0.4977], ["N", 0.824, 0.0681, 0.3108], ["O", 0.5571, 0.4364, 0.6259], ["O", 0.2605, 0.2842, 0.2117], ["Hf", 0.6756, 0.785, 0.8047], ["O", 0.8176, 0.0942, 0.6712], ["O", 0.8412, 0.9521, 0.0535], ["O", 0.6095, 0.4081, 0.8709], ["O", 0.3101, 0.3891, 0.6973], ["La", 0.43, 0.1752, 0.3348], ["O", 0.2042, 0.8166, 0.671], ["O", 0.7056, 0.1452, 0.0695], ["La", 0.6951, 0.0497, 0.4545], ["O", 0.7884, 0.8757, 0.4815], ["O", 0.0014, 0.6899, 0.3677], ["O", 0.0377, 0.4707, 0.3235], ["O", 0.3167, 0.0318, 0.6711], ["O", 0.1495, 0.0102, 0.0155]]}, "structure_after_r2scan": {"lattice_angstrom": [[12.285, 0.002, -0.154], [0.002, 12.285, -0.111], [-0.154, -0.111, 11.464]], "sites_fractional": [["O", 0.1547, 0.2268, 0.8257], ["La", 0.7119, 0.2343, 0.2213], ["La", 0.588, 0.6435, 0.2635], ["La", 0.6818, 0.5267, 0.9983], ["O", 0.3617, 0.8484, 0.808], ["La", 0.7101, 0.734, 0.509], ["La", 0.0184, 0.4327, 0.5274], ["La", 0.2549, 0.2168, 0.6374], ["O", 0.8127, 0.8798, 0.8299], ["O", 0.8728, 0.5595, 0.9828], ["O", 0.5156, 0.2663, 0.1794], ["N", 0.0127, 0.2536, 0.2027], ["La", 0.0018, 0.1431, 0.385], ["La", 0.4123, 0.8566, 0.3033], ["La", 0.4607, 0.7645, 0.9786], ["O", 0.5102, 0.5774, 0.0752], ["O", 0.5412, 0.8117, 0.1628], ["O", 0.7653, 0.4108, 0.1462], ["N", 0.7351, 0.5764, 0.3792], ["La", 0.4758, 0.0033, 0.7752], ["La", 0.1816, 0.4206, 0.8554], ["O", 0.5666, 0.0095, 0.3261], ["O", 0.2529, 0.7614, 0.4206], ["La", 0.1914, 0.9303, 0.4899], ["O", 0.2695, 0.5961, 0.8805], ["O", 0.24, 0.5428, 0.2411], ["O", 0.3796, 0.1006, 0.9156], ["La", 0.6618, 0.4233, 0.4608], ["O", 0.3745, 0.5958, 0.6387], ["O", 0.6407, 0.2297, 0.4128], ["Hf", 0.1684, 0.897, 0.1405], ["O", 0.0712, 0.249, 0.5585], ["O", 0.8475, 0.3509, 0.8255], ["O", 0.533, 0.6805, 0.7917], ["O", 0.0175, 0.0169, 0.7787], ["La", 0.9772, 0.0799, 0.0969], ["La", 0.3691, 0.4555, 0.5005], ["O", 0.3607, 0.2627, 0.4833], ["O", 0.8259, 0.4121, 0.5884], ["O", 0.3196, 0.01, 0.3585], ["O", 0.6939, 0.7082, 0.954], ["La", 0.1869, 0.6446, 0.6835], ["La", 0.4385, 0.7601, 0.6282], ["N", 0.7821, 0.6984, 0.6894], ["O", 0.5003, 0.4831, 0.3451], ["La", 0.7558, 0.0498, 0.8879], ["La", 0.9697, 0.1944, 0.7457], ["La", 0.4003, 0.429, 0.1598], ["N", 0.0494, 0.5152, 0.7193], ["O", 0.0844, 0.9779, 0.271], ["La", 0.2472, 0.2031, 0.0131], ["Hf", 0.125, 0.3783, 0.2135], ["La", 0.8761, 0.5833, 0.2562], ["O", 0.599, 0.1495, 0.7986], ["La", 0.4508, 0.4915, 0.7975], ["O", 0.0175, 0.9872, 0.5028], ["La", 0.1896, 0.6383, 0.062], ["La", 0.6743, 0.9422, 0.1624], ["O", 0.5974, 0.8636, 0.6589], ["N", 0.1044, 0.4275, 0.05], ["La", 0.6924, 0.2993, 0.7152], ["O", 0.5196, 0.7403, 0.432], ["La", 0.1953, 0.9558, 0.8194], ["La", 0.9245, 0.8688, 0.3219], ["La", 0.8745, 0.7698, 0.0123], ["Hf", 0.157, 0.6269, 0.3689], ["La", 0.521, 0.2326, 0.969], ["La", 0.9169, 0.3637, 0.0222], ["N", 0.0645, 0.7826, 0.0872], ["N", 0.7985, 0.7572, 0.2083], ["N", 0.3632, 0.3499, 0.9689], ["O", 0.5911, 0.912, 0.9086], ["La", 0.9326, 0.8873, 0.6625], ["O", 0.9049, 0.1723, 0.948], ["N", 0.3015, 0.8011, 0.1234], ["La", 0.8687, 0.5356, 0.7597], ["N", 0.1821, 0.5393, 0.5065], ["N", 0.8297, 0.0799, 0.3141], ["O", 0.5538, 0.425, 0.6239], ["O", 0.2682, 0.2932, 0.213], ["Hf", 0.6771, 0.7811, 0.7966], ["O", 0.802, 0.1275, 0.6669], ["O", 0.8419, 0.9566, 0.0604], ["O", 0.6073, 0.3896, 0.8762], ["O", 0.3086, 0.388, 0.6977], ["La", 0.4368, 0.1658, 0.3365], ["O", 0.1211, 0.8274, 0.6742], ["O", 0.6714, 0.1217, 0.0648], ["La", 0.714, 0.0569, 0.4736], ["O", 0.8112, 0.8869, 0.4881], ["O", 0.01, 0.7038, 0.3747], ["O", 0.0397, 0.4851, 0.3206], ["O", 0.2886, 0.0255, 0.6541], ["O", 0.1588, 0.0162, 0.0238]]}, "run_times": ["r²SCAN and HSE06 on the channel's crystal in our DFT code (8 atoms): 8 s on 16 vCPUs (Intel Xeon).", "melt, quench and vibrations of the glass with PET-MAD, 6 runs (94 atoms): 772 to 1,903 s each on 4 vCPUs (AMD EPYC, Intel Xeon).", "r²SCAN relaxation of the glass in our DFT code, 6 runs (94 atoms): 177 to 720 s each on 16 vCPUs (AMD EPYC, Intel Xeon).", "levels of the glass in our DFT code, once with HSE06 and twice with dielectric-dependent PBE0, 6 runs (94 atoms): 353 to 561 s each on 16 vCPUs (AMD EPYC, Intel Xeon).", "melt and quench of the insulator on the channel with PET-MAD, 10 runs (268 atoms): 958 to 1,598 s each on 16 vCPUs (AMD EPYC, Intel Xeon).", "r²SCAN relaxation of the stack in our DFT code, 10 runs (364 atoms): 292 to 1,184 s each on 16 vCPUs (AMD EPYC, Intel Xeon)."]}